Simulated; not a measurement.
{"formula": "Sc3CSb", "space_group": "Pm-3m", "property": "Raman spectrum", "method": {"name": "harmonic modes at Γ, from force constants by perturbation theory in r²SCAN", "program": "The DFT code, with our own scripts for the modes and their symmetries", "known_error": "In our tests on 8 metals, half of 23 measured Raman lines were met within 2.1%, but three were 13 to 15% off."}, "notes": ["The k-points can move a metal's low modes far: in our tests a denser mesh raised one by half in one metal, and made a large imaginary one real in another.", "The values leave out spin–orbit coupling."], "caution": "Some of these results are doubtful; see the notes after them.", "structure": {"cell": {"a": 4.513}, "sites": [["Sc", "3c", 0, 0.5, 0.5], ["C", "1b", 0.5, 0.5, 0.5], ["Sb", "1a", 0, 0, 0]], "relaxed_in": "r²SCAN", "starting_structure": "a calculated one, made by putting other elements into a structure from the Materials Project or the Crystallography Open Database and relaxing it with the learned potential PET-OMat"}, "values": {"lines_allowed_by_symmetry": 0, "strongest_line_cm-1": null, "strongest_line_percent_of_area": null, "strongest_line_efficiency_1e-9_per_cm_per_sr": 0, "total_efficiency_1e-9_per_cm_per_sr": 0, "lines": [], "optical_modes_by_where_symmetry_allows_them": {"infrared": "3T1u", "neither Raman nor infrared": "T2u"}}, "ground_state": {"method": "r²SCAN", "program": "dft", "energy_above_hull_meV_per_atom": 0, "magnetic_order": "none"}, "notes_on_the_results": {"notes": ["There is no first-order Raman line. Weaker scattering by pairs of phonons isn't calculated.", "Its harmonic spectrum, by frozen waves, has a mode of 47i cm⁻¹ at M, so the crystal may distort at 0 K, and all of this is for the undistorted structure."]}, "run_times": {"this_property": ["r²SCAN DFPT Γ-point phonons with their ground state (5 atoms, 11×11×11 k-mesh): 1.8 min on 16 vCPUs (Intel Xeon)."]}}